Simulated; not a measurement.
{"formula": "Hf4N5", "space_group": "I4/m", "property": "relaxed structure and formation energy", "method": {"name": "r²SCAN", "program": "dft", "known_error": "On compounds other than oxides and halides in our tests, it missed measured formation enthalpies by 0.06 eV per atom and volumes by 1.6% on average. Its competing phases and elements may have used one too. Put on one zero, their energies agreed within 0.13 meV per atom in nine of ten, but about one magnetic run in fifty ended in another state."}, "notes": ["A learned potential took the relaxation's first steps, and DFT finished it. No distortion of lower symmetry was looked for, except any that an order of spins or orbitals brings, so the crystal may be unstable against one.", "The values with spin–orbit coupling rest on a further run, with no atom moved. All the others leave it out.", "The hull is built from a list of measured and predicted phases of these elements, in the same method. Most of those were relaxed by a learned potential and then loosely by DFT, which in a few left the potential's cell as it was.", "In our tests the cohesive energies of 22 transition metals missed by 0.4 eV per atom on average, and a compound carries its elements' errors in proportion.", "The states at the Fermi level are averaged over about 0.1 eV.", "A label such as N1 counts that element's sites, in the structure's order.", "The formation energy is relative to hcp Hf and N₂ molecules.", "Our list of phases has no other structure of this formula, so none was compared."], "structure": {"cell": {"a": 7.153, "c": 4.414}, "sites": [["Hf", "8h", 0.1027, 0.2894, 0], ["N", "2a", 0, 0, 0], ["N", "8h", 0.1828, 0.6089, 0]], "relaxed_in": "r²SCAN", "before_relaxation": {"source": "a calculated one from the Alexandria database", "space_group": "I4/m", "cell": {"a": 7.166, "c": 4.432}, "sites": [["Hf", "8h", 0.1029, 0.2899, 0], ["N", "2a", 0, 0, 0], ["N", "8h", 0.1834, 0.6086, 0]]}}, "values": {"formation_energy_eV_per_atom": -1.855, "energy_above_hull_meV_per_atom": 32, "cohesive_energy_eV_per_atom": 7.34, "band_gap_eV": 0.0, "states_at_fermi_level_per_eV_per_atom": 0.16, "unenhanced_sommerfeld_coefficient_mJ_per_K2_per_mol_of_atoms": 0.38, "density_g_per_cm3": 11.53, "volume_Å3_per_atom": 12.55, "magnetic_order": "none", "formation_energy_with_spin_orbit_eV_per_atom": -1.851, "band_gap_with_spin_orbit_eV": 0.0, "states_at_fermi_level_with_spin_orbit_per_eV_per_atom": 0.16, "dimensions_of_bonding": 3, "is_polar": false, "nearest_neighbours_Å": {"Hf–N": 2.17}, "neighbours": {"Hf": "6 N at 2.17 to 2.36 Å and 9 Hf at 3.10 to 3.35 Å [HfN₆ octahedron, angles 84 to 96°]", "N1": "4 Hf at 2.20 Å", "N2": "5 Hf at 2.17 to 2.36 Å"}, "lowest_mixture_of_other_formulas": [{"formula": "Hf3N4", "space_group": "Pnma", "share_of_atoms": 0.583, "formation_energy_eV_per_atom": -1.873, "structure_is_from": "the Materials Project"}, {"formula": "Hf7N8", "space_group": "P-1", "share_of_atoms": 0.417, "formation_energy_eV_per_atom": -1.907, "structure_is_from": "OQMD"}], "energy_above_that_mixture_meV_per_atom": 32}, "notes_on_the_results": {"notes": ["The relaxed crystal is itself among the listed phases, one from Alexandria.", "No lower state came from starting with parallel spins."]}, "run_times": {"relaxation_and_ground_state": ["The learned potential PET-MAD, first guess at the structure, which DFT may not use (9 atoms): 11 s on 4 vCPUs (AMD EPYC).", "r²SCAN single point, 5 runs (9 atoms): from 5 s (320 k-points, light settings) to 22 s (320 k-points, spin-polarised, light settings) on 4 vCPUs, summing to 64 s.", "r²SCAN relaxation (9 atoms, 320 k-points, 5 steps): 6 s on 16 vCPUs (AMD EPYC).", "r²SCAN single point with band energies (9 atoms, 384 k-points, bands at 282 k-points): 35 s on 4 vCPUs (Intel Xeon Platinum 8488C).", "r²SCAN single point with density of states (9 atoms, 192 k-points, 1,536-point k-mesh for the density of states): 42 s on 4 vCPUs (AMD EPYC 7R43).", "r²SCAN+SOC single point with density of states (9 atoms, 192 k-points, 1,536-point k-mesh for the density of states): 15 s on 16 vCPUs (AMD EPYC).", "Together these used 16 vCPU-minutes."]}}